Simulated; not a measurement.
{"formula": "Ba2B2O5", "space_group": "P2_1/c", "property": "orbital make-up of the electronic states", "method": {"name": "r²SCAN, with Löwdin's projections of the states", "program": "our DFT code", "known_error": "In our tests on 61 crystals, our DFT code and VASP agreed within 0.05 eV on a centre and 1 point on a share nine times in ten, but another choice of orbitals often changes a share by 10 to 60% of itself, and typically moves a centre by 0.1 eV, or by 0.3 for an early metal's d and 0.7 for a metal's p."}, "notes": ["Our DFT code projects the states on free atoms' orbitals, made orthogonal by Löwdin's method, and our own script averages over energy, so counts and shares are approximate.", "A shell's centre is the mean energy of the middle 80% of its filled states, over all its element's atoms, and its marks are the means around their 10% and 90% points. Its count includes its share of the bonds, so a formally empty shell has one too.", "What a shell has below the lowest energy that is counted, as in the 2s bands of N, O and F, is left out, so its count can be short.", "Energies are from the valence-band top, and states are counted down to −12 eV, or −17 for Ba 5p. A shell may have gaps between its marks, so its centre is a mean and needn't be a level. Weight in a distant band can pull a mark far out, and the centre too.", "The shares of the highest filled and the lowest empty state are means over any states that are degenerate with them. Those within 0.3 eV can differ, since a flatter band nearby can outweigh that state.", "The empty d shell of Ba is projected on for the shares, and not for the counts.", "The d shell of Ba is wide enough to take in part of the neighbours' states, so its weight in the filled states can be too high.", "These states are calculated without spin–orbit coupling, which would split Ba 5p.", "The remaining notes are on the crystal's structure and ground state.", "The gap in r²SCAN is typically 20 to 30% too narrow, by our tests."], "caution": "Some of these results are doubtful; see the notes after them.", "values": {"filled_shells": {"Ba 5p": {"electrons_per_atom": 5.9, "centre_eV": -10.41, "lower_mark_eV": -10.7, "upper_mark_eV": -9.2}, "B 2p": {"electrons_per_atom": 1.1, "centre_eV": -4.02, "lower_mark_eV": -7.4, "upper_mark_eV": -2.4}, "O 2p": {"electrons_per_atom": 5.1, "centre_eV": -2.24, "lower_mark_eV": -5.6, "upper_mark_eV": -0.3}}, "shares_within_0.3_eV_of_the_valence_band_top_percent": {"O 2p": 93, "Ba 5d": 4, "the rest": 3}, "shares_within_0.3_eV_of_the_conduction_band_bottom_percent": {"Ba 5d": 22, "O 2p": 3, "B 2p": 1, "the rest": 74}, "shares_of_the_highest_filled_state_percent": {"O 2p": 96, "Ba 5d": 1, "the rest": 3}, "shares_of_the_lowest_empty_state_percent": {"Ba 5d": 18, "O 2p": 1, "B 2p": 1, "the rest": 81}}, "structure": {"cell": {"a": 10.67, "b": 4.251, "c": 13.24, "beta": 105.13}, "sites": [["Ba", "4e", 0.078, 0.224, 0.4101], ["Ba", "4e", 0.4011, 0.7456, 0.8616], ["B", "4e", 0.2035, 0.1775, 0.185], ["B", "4e", 0.3232, 0.6628, 0.5706], ["O", "4e", 0.0864, 0.216, 0.1154], ["O", "4e", 0.2235, 0.7201, 0.4854], ["O", "4e", 0.2328, 0.2287, 0.7868], ["O", "4e", 0.3086, 0.0178, 0.1578], ["O", "4e", 0.4474, 0.7447, 0.0778]], "relaxed_in": "r²SCAN", "starting_structure": "a calculated one from the Materials Project"}, "ground_state": {"method": "r²SCAN", "program": "our DFT code", "energy_above_hull_meV_per_atom": 11, "magnetic_order": "none"}, "notes_on_the_results": {"notes": ["The highest energy at which Ba 5p holds most of the states is −10.13 eV, and the next band begins 2.50 eV above that.", "The rest of the states lies in shells that aren't named, such as most elements' outer s, or in no orbital, as between the atoms. At the conduction-band bottom it is so large that the named shells are a poor description. Most metals' empty p shells aren't projected on, so their neighbours' counts and shares take in part of that weight.", "The remaining notes are on the crystal's structure and ground state.", "Another structure of this formula, one from the Materials Project in space group P2_1/c too but with its atoms arranged differently, lies 7 meV per atom below the crystal."]}, "run_times": {"this_property": ["Our DFT code, r²SCAN single point with density of states, 2 runs (36 atoms, 54 k-points, 390-point k-mesh for the density of states): 1.8 to 2.1 min each on 16 vCPUs (AMD EPYC).", "Of these, the runs added for the analysis of the shells (methods run: r²SCAN) used 28 vCPU-minutes.", "Of these, the runs added for the analysis of the band edges (methods run: r²SCAN) used 33 vCPU-minutes.", "A calculation may also rest on runs that weren't added for it."]}}